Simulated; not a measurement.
{"formula": "Y2O3", "space_group": "Ia-3", "property": "barrier to an ion's migration", "of": {"ion": "O", "charge": -2, "mechanism": "vacancy", "path": "the easiest"}, "method": {"name": "HSE06 in a supercell, on paths from nudged elastic bands in the learned potential PET-MAD", "program": "Our DFT code, with UPET 0.3.1 and ASE 3.30 for the paths", "known_error": "In our tests on 21 barriers of charged defects in insulators, nearly all of them vacancies, HSE06 missed the measured one by 0.16 eV on average and was too low in 17, where r²SCAN missed by 0.13 eV."}, "notes": ["The barrier is the least energy, above the lowest form of one isolated vacancy, at which the hops that were found join into an endless path. The energy to make the vacancy, its binding to other defects, and zero-point motion are left out.", "The supercell has 80 atoms and repeats every 10.6 Å, with the crystal's lattice held. The vacancy is made by removing O²⁻, against a uniform background charge, so no polaron goes with it. The lattice is r²SCAN's, and HSE06's own could give another barrier. The potential has no notion of charge, so its own energies may be those of another charge.", "The potential's own values come from structures that the learned potential PET-MAD relaxed and DFT didn't. The potential was trained on r²SCAN, and has no notion of charge.", "HSE06 samples the supercell's whole zone with one special k-point.", "Fixed settings of the search for hops, unless a run says otherwise: BFGS relaxes the defect's forms to 0.015 eV/Å or for 150 steps, whichever comes first. A band starts with 5 to 9 images between its ends, and has springs of 1 eV/Å² and the improved tangent. FIRE moves it to 0.3 eV/Å or for 25 steps, and then, with its top image climbing and looser limits for the others, to 0.04 eV/Å or for 80 steps. A band that passes a resting place is split there. A top image that hasn't settled is then moved on its own, by BFGS. A hop is given up if its ends relax to other places, if over 0.12 eV/Å is left on its top image, or if an atom jumps over 2.2 Å between images. In a larger cell BFGS relaxes each form and saddle to 0.01 eV/Å or for 110 steps, with a saddle kept from moving along its band. Any band still running 120 minutes into the search is stopped, and so is any relaxation at 180 minutes.", "Fixed settings of DFT's correction of a hop: it takes up to 10 quasi-Newton steps, which start from the potential's force constants and move no atom over 0.2 Å. They end once the next is predicted to change the energy by under 0.02 eV, or 0.06 after the last that is allowed, and that change is added. A saddle whose first forces reach 0.15 eV/Å (rms) is also tested by a step off it, if any step is left. HSE06 takes its own such steps after the semilocal functional's, from that one's geometry and force constants wherever it has settled the cell.", "The remaining notes are on the crystal's structure and ground state.", "The gap in r²SCAN is typically 20 to 30% too narrow, by our tests."], "caution": "Some of these results are doubtful; see the notes after them.", "values": {"barrier_eV": 0.96, "path_crosses_the_crystal": "in all three directions", "hops_calculated_in_DFT": [{"between": "two O sites", "length_Å": 3.12, "saddle_above_the_lowest_form_eV": 0.7}, {"between": "two O sites", "length_Å": 2.92, "saddle_above_the_lowest_form_eV": 0.96}, {"between": "two O sites", "length_Å": 2.93, "saddle_above_the_lowest_form_eV": 1.15}], "neighbours_of_the_moving_ion": {"at_the_limiting_saddle": "2 Y at 2.10 Å and 3 O at 2.83 to 3.18 Å", "nearest_other_atom_there": "Y at 3.07 Å", "nearest_Y_there_had_they_not_moved": "1.79 to 1.91 Å", "nearest_Y_when_it_is_on_its_lattice_site": "4 at 2.25 to 2.33 Å"}, "by_the_learned_potential_alone": {"barrier_without_size_correction_eV": 1.21, "energies_along_the_limiting_hop_without_size_correction_eV": [0.0, 0.28, 0.88, 1.21, 0.9, 0.32, 0.02], "limiting_hop_bows_by_Å": 0.5}}, "structure": {"cell": {"a": 10.61}, "sites": [["Y", "8a", 0, 0, 0], ["Y", "24d", 0.2826, 0, 0.25], ["O", "48e", 0.0983, 0.1408, 0.6299]], "relaxed_in": "r²SCAN", "starting_structure": "a measured one from the Crystallography Open Database"}, "ground_state": {"method": "r²SCAN", "program": "our DFT code", "energy_above_hull_meV_per_atom": 0, "magnetic_order": "none"}, "notes_on_the_results": {"notes": ["The barrier isn't corrected for the strain between the defect and its periodic copies, which is often worth 0.1 eV. The potential's correction, from a cell of 320 atoms (18.4 Å), wasn't applied, since its energies, on structures that it relaxed and DFT didn't, shift there against each other by up to 0.18 eV, which is more than strain would explain, so the cell's size may matter more than usual. By a sum over point charges, the charge's interaction with its copies makes the barrier too high by about 0.5 eV divided by the static permittivity, which wasn't calculated.", "For comparison, r²SCAN by our DFT code puts the limiting saddle 1.00 eV above the same form of the vacancy, in the same supercell, where HSE06 has 0.96.", "On the vacancy and the saddle as r²SCAN had relaxed them, HSE06 found forces of 0.10 and 0.05 eV/Å (rms), so small that the gain from relaxing was only estimated.", "In the supercell the potential has 1.21 eV for the saddle that limits its own easiest path, and on the same structures, with no atom moved, a second potential, PET-OMat, has 1.33 eV.", "The search follows a limited number of forms and hops, and can miss a lower path. Of 8 candidate hops, 6 were followed to a saddle.", "The remaining notes are on the crystal's structure and ground state.", "Only estimates put some other structures of this formula higher, so one may still be lower. They rest partly on a stored DFT result in ABINIT's r²SCAN, shifted by a fit to the scale of our DFT code's r²SCAN, and partly on structures that a learned potential relaxed, and DFT didn't."]}, "run_times": {"this_property": ["Our DFT code, HSE06 single point, 6 runs: from 17 s (40 atoms, 2×2×2 k-mesh) to 69 s (79 atoms, 1 k-point, charged cell) on 16 vCPUs (AMD EPYC), summing to 5.0 min.", "Our DFT code, r²SCAN single point, 9 runs: from 16 s (40 atoms, 2×2×2 k-mesh) to 43 s (79 atoms, 1 k-point, charged cell) on 4 vCPUs (Intel Xeon), summing to 5.5 min.", "The learned potential PET-MAD, relaxations and nudged elastic bands for a vacancy's hops (79 atoms, at least 6 paths, minima and saddles relaxed again with 319 atoms): 8.2 min on 16 vCPUs (AMD EPYC).", "The learned potential PET-MAD, finite-difference Hessian to precondition DFT's steps, 4 runs (79 atoms): 72 to 78 s each on 4 vCPUs (AMD EPYC), summing to 5.0 min.", "Together these used 4.2 vCPU-hours."]}}